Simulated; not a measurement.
{"formula": "Na2CaPuO4", "space_group": "P2/m", "property": "relaxed structure and formation energy", "method": {"name": "r²SCAN", "program": "dft", "known_error": "On compounds of Pa to Cm in our tests, with or without rVV10, it missed over 50 measured formation enthalpies by 0.07 to 0.08 eV per atom and 147 volumes by 2.2% on average."}, "notes": ["A learned potential took the relaxation's first steps, and DFT finished it. No distortion of lower symmetry was looked for, except any that an order of spins or orbitals brings, so the crystal may be unstable against one.", "The values with spin–orbit coupling rest on a further run, with no atom moved and the spins started along c. All the others leave it out. With Pa to Cm we haven't tested the coupling's effect on the formation energy against measurement, and it can differ much between functionals and between programs.", "The hull is built from a list of measured and predicted phases of these elements, in the same method. Most of those were relaxed by a learned potential and then loosely by DFT, which in a few left the potential's cell as it was.", "In our tests the cohesive energies of Th to Cm missed by up to 1 eV per atom.", "The density takes Pu's mass number as 244.", "A label such as Na1 counts that element's sites, in the structure's order.", "The formation energy is relative to bcc Na, fcc Ca, distorted δ-Pu (not its usual form, antiferromagnetic in r²SCAN, unlike the real metal) and O₂ molecules.", "Our list of phases has no other structure of this formula, so none was compared.", "A partly filled 5f shell has several states in r²SCAN, and a calculation can end in one that is up to 0.1 eV per atom above the lowest, with another gap and another ranking of the magnetic orders.", "The moments on plutonium are the spins alone, without the orbital moment, which opposes the spin and is usually as large or larger. The real moments on plutonium, and their order, may be quite different, or they may vanish.", "Plutonium has no stable isotope, so this crystal is radioactive.", "Its gap is called direct or indirect in the zone of the magnetic cell, which is twice as large as the crystal's primitive cell and folds its bands. r²SCAN puts the filled 5f levels of plutonium too high and the empty ones too low, so the real gap may be much wider than r²SCAN's, as it was by 1.5 to 2 eV in our tests of three dioxides.", "With spin–orbit coupling a gap in r²SCAN is usually too narrow, so it needn't be nearer the real one than the gap without.", "r²SCAN can choose the wrong magnetic order, or give one to a crystal that really has none."], "values": {"formation_energy_eV_per_atom": -2.75, "energy_above_hull_meV_per_atom": 3, "cohesive_energy_eV_per_atom": 5.1, "band_gap_eV": 1.42, "gap_is_direct": false, "least_direct_gap_eV": 1.49, "density_g_per_cm3": 5.85, "volume_Å3_per_atom": 13.99, "magnetic_order": "antiferromagnetic", "kind_of_order_is_decided_in_this_method": true, "net_moment_μB_per_formula_unit": 0.0, "formation_energy_with_spin_orbit_eV_per_atom": -2.765, "band_gap_with_spin_orbit_eV": 1.21, "dimensions_of_bonding": 3, "is_polar": false, "nearest_neighbours_Å": {"Pu–O": 2.17, "Ca–O": 2.35, "Na–O": 2.42}, "neighbours": {"Na1": "6 O (4 at 2.56 and 2 at 2.60 Å) [NaO₆ octahedron, angles 85 to 95°]", "Na2": "6 O (2 at 2.42 and 4 at 2.50 Å) [NaO₆ octahedron, angles 83 to 97°]", "Ca": "6 O (2 at 2.35 and 4 at 2.37 Å) [CaO₆ octahedron, angles 81 to 99°]", "Pu": "6 O (2 at 2.17 and 4 at 2.30 Å) [PuO₆ octahedron, angles 82 to 98°]", "O1": "1 Pu at 2.17 Å, 2 Ca at 2.37 Å and 3 Na (2 at 2.50 and 1 at 2.60 Å)", "O2": "2 Pu at 2.30 Å, 1 Ca at 2.35 Å and 3 Na (1 at 2.42 and 2 at 2.56 Å)"}, "shortest_distances_of_other_pairs_Å": {"Na–Ca": 3.38, "Na–Pu": 3.38, "Na–Na": 3.42, "Ca–Pu": 3.42, "Ca–Ca": 3.47, "Pu–Pu": 3.47}, "lowest_mixture_of_other_formulas": [{"formula": "Na2PuO3", "space_group": "C2/c", "share_of_atoms": 0.75, "formation_energy_eV_per_atom": -2.598, "structure_is_by_analogy": true}, {"formula": "CaO", "space_group": "Fm-3m", "share_of_atoms": 0.25, "formation_energy_eV_per_atom": -3.219, "structure_is_from": "the Materials Project"}], "energy_above_that_mixture_meV_per_atom": 3}, "structure": {"cell": {"a": 5.8, "b": 3.467, "c": 5.891, "beta": 109.11}, "sites": [["Na", "1a", 0, 0, 0], ["Na", "1f", 0, 0.5, 0.5], ["Ca", "1e", 0.5, 0.5, 0], ["Pu", "1g", 0.5, 0, 0.5], ["O", "2m", 0.2875, 0, 0.7421], ["O", "2n", 0.2816, 0.5, 0.2735]], "relaxed_in": "r²SCAN", "before_relaxation": {"source": "a calculated one from the Alexandria database", "space_group": "P2/m", "cell": {"a": 5.892, "b": 3.473, "c": 5.935, "beta": 109.25}, "sites": [["Na", "1a", 0, 0, 0], ["Na", "1f", 0, 0.5, 0.5], ["Ca", "1e", 0.5, 0.5, 0], ["Pu", "1g", 0.5, 0, 0.5], ["O", "2m", 0.2906, 0, 0.7393], ["O", "2n", 0.2831, 0.5, 0.2739]]}}, "notes_on_the_results": {"notes": ["Through its 6 O, Na1 shares edges with 6 Na, 4 Ca and 2 Pu, and corners with 6 Pu. Through its 6 O, Na2 shares edges with 6 Na, 2 Ca and 4 Pu, and corners with 6 Ca. Through its 6 O, Ca shares edges with 6 Na, 2 Ca and 4 Pu, and corners with 6 Na. Through its 6 O, Pu shares edges with 6 Na, 4 Ca and 2 Pu, and corners with 6 Na."]}, "run_times": {"relaxation_and_ground_state": ["The learned potential PET-OMat, first guess at the structure, which DFT may not use (8 atoms): 8 s on 4 vCPUs (Intel Xeon).", "r²SCAN single point, 10 runs (spin-polarised): from 15 s (8 atoms, 80 k-points) to 43 s (8 atoms, 210 k-points, light settings) on 4 vCPUs (Intel Xeon), summing to 5.4 min.", "r²SCAN single point, 11 runs (spin-polarised): from 9 s (16 atoms, 90 k-points, light settings) to 28 s (16 atoms, 192 k-points) on 16 vCPUs, summing to 2.9 min.", "r²SCAN relaxation, 2 runs (spin-polarised): 47 s (8 atoms, 150 k-points, 7 steps) and 62 s (16 atoms, 192 k-points, 4 steps) on 16 vCPUs.", "r²SCAN single point with band energies, 2 runs (16 atoms, 192 k-points, spin-polarised): 22 s (bands at 17 k-points) and 24 s (bands at 69 k-points) on 16 vCPUs (Intel Xeon).", "r²SCAN single point with band energies (16 atoms, 3×3×3 k-mesh, bands at 11 k-points, spin-polarised): 36 s on 4 vCPUs (Intel Xeon).", "r²SCAN+SOC single point with band energies, 2 runs (16 atoms, 3×3×3 k-mesh): 89 s (bands at 11 k-points) and 8.5 min (with a search for the band edges over many further k-points) on 16 vCPUs (Intel Xeon).", "Together these used 4.5 vCPU-hours."]}}